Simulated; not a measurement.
{"formula": "Ca2PN3", "space_group": "Cmce", "property": "lattice thermal conductivity", "of": {"temperature_K": 300}, "method": {"name": "the phonons' Boltzmann equation with three-phonon, four-phonon and isotope scattering, and wave-like tunnelling between branches, on forces from r²SCAN", "program": "The DFT code, phono3py 4.13 and FourPhonon 1.3, with our own scripts for the force constants", "known_error": "In our test of r²SCAN near 300 K on 44 crystals that are bonded in three dimensions, it lay typically 13% above single crystals' measured values and 50% above polycrystals', and one in ten was off by a factor of 2."}, "notes": ["The crystal is taken as perfectly ordered, and any mixing of its elements on one kind of site, as in a solid solution, would usually lower the conductivity, and greatly if their masses differ widely.", "The conductivity is a mean over directions, for the perfect lattice as it is at 0 K, whether or not that survives to this temperature.", "The force constants were fitted to the forces in 58 randomly displaced supercells, with Born charges found by perturbation theory with r²SCAN.", "The strongest bonds set the cubic forces' share, which says little of a loosely held atom.", "The carriers' medians are weighted by the heat that each mode carries, and that of the free path needn't be the product of the other two. These medians follow whichever modes still carry the heat, so more scattering can raise them.", "Branches are counted from the lowest at each wavevector.", "The phonons' mesh has 270 wavevectors, and a listed mode's share of the heat is that of all its equivalent wavevectors together. The modes nearest Γ also stand for the longer waves that the mesh misses, so their shares, and those of the lowest frequencies, depend on the mesh.", "Tunnelling between branches is in the conductivity, and is left out of the shares of the heat and of the medians.", "The grains' walls are taken to scatter every phonon. The values by axis within one grain have the bulk crystal's tunnelling.", "An element's sites are numbered in the order in which the structure lists them.", "Wavevectors q are in the reciprocal axes of the conventional cell.", "The remaining notes are on the crystal's structure and ground state.", "The gap in r²SCAN is typically 20 to 30% too narrow, by our tests."], "structure": {"cell": {"a": 5.188, "b": 10.301, "c": 11.251}, "sites": [["Ca", "8f", 0, 0.0524, 0.1424], ["Ca", "8f", 0, 0.1377, 0.5741], ["P", "8f", 0, 0.2445, 0.3349], ["N", "8e", 0.25, 0.2887, 0.25], ["N", "8f", 0, 0.0888, 0.3597], ["N", "8f", 0, 0.1603, 0.9496]], "relaxed_in": "r²SCAN", "starting_structure": "a calculated one from the Materials Project"}, "values": {"conductivity_W_per_m_K": 7.4, "conductivity_by_axis_W_per_m_K": {"a": 9.1, "b": 6.2, "c": 6.8}, "isotopically_pure_conductivity_W_per_m_K": 7.4, "conductivity_in_100_nm_grains_W_per_m_K": 5.2, "conductivity_by_axis_within_one_100_nm_grain_W_per_m_K": {"a": 6.7, "b": 4.2, "c": 4.9}, "frequency_below_which_heat_is_carried_in_100_nm_grains_cm-1": {"50%": 114, "90%": 357}, "percent_of_heat_by_the_lowest_three_branches_in_100_nm_grains": 47, "lattice_thermal_diffusivity_mm2_per_s": 3.2, "isochoric_heat_capacity_MJ_per_m3_K": 2.31, "heat_carriers": {"median_free_path_nm": 31, "median_speed_km_per_s": 4.4, "median_lifetime_ps": 6.5, "percent_of_heat_capacity_that_carries_half_the_heat": 0.9}, "frequency_below_which_heat_is_carried_cm-1": {"50%": 97, "90%": 296}, "percent_of_heat_by_frequency_cm-1": {"0 to 50": 15, "50 to 100": 37, "100 to 150": 24, "150 to 200": 9, "200 to 250": 3, "250 to 300": 3, "300 to 350": 2, "350 to 400": 2, "400 to 450": 1, "over 450": 5}, "percent_of_heat_by_branch": {"1": 21, "2": 24, "3": 12, "4": 5, "5": 12, "6": 1, "7 to 72": 24}, "modes_that_carry_the_most_heat": [{"branch": 2, "at": "q = (1/9, 0, 0)", "equivalent_wavevectors": 2, "frequency_cm-1": 37, "speed_km_per_s": 5.0, "lifetime_ps": 63, "percent_of_heat": 3.8}, {"branch": 3, "at": "q = (0, 1/5, 0)", "equivalent_wavevectors": 2, "frequency_cm-1": 55, "speed_km_per_s": 8.3, "lifetime_ps": 25, "percent_of_heat": 3.6}, {"branch": 5, "at": "q = (1/9, 1/5, 1/3)", "equivalent_wavevectors": 8, "frequency_cm-1": 112, "speed_km_per_s": 7.3, "lifetime_ps": 6.5, "percent_of_heat": 3.0}, {"branch": 1, "at": "q = (1/9, 1/5, 0)", "equivalent_wavevectors": 4, "frequency_cm-1": 46, "speed_km_per_s": 4.8, "lifetime_ps": 30, "percent_of_heat": 2.9}, {"branch": 5, "at": "q = (1/9, 0, 1/3)", "equivalent_wavevectors": 4, "frequency_cm-1": 106, "speed_km_per_s": 7.6, "lifetime_ps": 7.7, "percent_of_heat": 2.4}, {"branch": 2, "at": "q = (0, 0, 1/3)", "equivalent_wavevectors": 2, "frequency_cm-1": 49, "speed_km_per_s": 4.5, "lifetime_ps": 31, "percent_of_heat": 2.3}, {"branch": 1, "at": "q = (1/9, 1/5, 1/3)", "equivalent_wavevectors": 8, "frequency_cm-1": 66, "speed_km_per_s": 4.9, "lifetime_ps": 9.5, "percent_of_heat": 2.0}, {"branch": 2, "at": "q = (0, 1/5, 1/3)", "equivalent_wavevectors": 4, "frequency_cm-1": 60, "speed_km_per_s": 5.2, "lifetime_ps": 13, "percent_of_heat": 1.9}], "heat_capacity_weighted_anharmonic_linewidth_percent_of_frequency": 1.4, "cubic_forces_at_classical_thermal_displacements_percent_of_harmonic": 14, "four_phonon_percent_of_heat_carrying_phonons_scattering": 7, "tunnelling_percent_of_conductivity": 6}, "ground_state": {"method": "r²SCAN", "program": "dft", "energy_above_hull_meV_per_atom": 0, "magnetic_order": "none"}, "notes_on_the_results": {"notes": ["The conductivity would be 7% higher without four-phonon scattering, and 1% lower in the relaxation-time approximation.", "Our own correction for the longest sound waves, which phono3py's mesh samples poorly, gives 14% of the conductivity.", "Tunnelling isn't calculated again for the mean values without four-phonon scattering, with one isotope of each element and in grains, but is held at 0.45 W/(m K).", "By the fitted force constants, the lowest optical mode at Γ is 110 cm⁻¹, moving the atoms mostly along a, with 68% of its kinetic energy on Ca (36% on Ca2 and 32% on Ca1) and 27% on N (14% on N2 and 13% on N1); and the lowest mode of the waves that double the cell, at q = (0, 0, 1/2), is 64 cm⁻¹, moving the atoms mostly along b, with 55% of its kinetic energy on Ca (29% on Ca1 and 26% on Ca2), 27% on N and 19% on P.", "A separate calculation of its harmonic spectrum, by frozen waves, found no imaginary mode at its own wavevectors."]}, "run_times": {"this_property": ["Drawing of randomly displaced supercells: 3 s on 4 vCPUs (AMD EPYC).", "r²SCAN single point, 60 runs: from 9 s (72 atoms, 4 k-points) to 47 s (120 atoms, 6 k-points) on 16 vCPUs, summing to 17 min.", "r²SCAN single point, 2 runs (72 atoms, 3 k-points): 18 to 21 s each on 4 vCPUs (AMD EPYC).", "r²SCAN DFPT permittivity and Born charges with their ground state (24 atoms, 30 k-points, further k-points of its own for the field's response): 59 s on 4 vCPUs (Intel Xeon 6975P-C).", "phono3py and FourPhonon, phonon Boltzmann transport with three-phonon scattering and randomly sampled four-phonon processes, after a fit of force constants to given forces (24 atoms, 270 three-phonon q-points): 5.1 min on 16 vCPUs (AMD EPYC).", "Together these used 6.0 vCPU-hours."]}}